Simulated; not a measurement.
{"formula": "Ca3Rh4Sb4", "space_group": "Immm", "property": "Bader charges", "method": {"name": "r²SCAN, with Bader's analysis of the density", "program": "our DFT code", "known_error": "In our tests on over 100 crystals, our DFT code's and VASP's mean charges of an element differed by 0.01 e in the median, and by about 0.3 e at most, in perchlorates, where our DFT code's match a calculation with all the electrons."}, "notes": ["Sites are numbered by element in the order of the structure's list, and are given only where an element's atoms differ by 0.05 e or more.", "A Bader charge is not an oxidation state: in a salt it's usually smaller, and in an alloy it also counts how the atoms share the space.", "Our own script averages the atoms' charges, and gives any maximum of the density on a bond between two like atoms of a non-metal or metalloid to those atoms.", "Electrons between the atoms, as in an electride, count as an atom's unless the density has a maximum there.", "The values leave out spin–orbit coupling."], "structure": {"cell": {"a": 4.367, "b": 7.421, "c": 14.263}, "sites": [["Ca", "2a", 0, 0, 0], ["Ca", "4j", 0.5, 0, 0.374], ["Rh", "8l", 0, 0.3027, 0.3215], ["Sb", "4h", 0, 0.2003, 0.5], ["Sb", "4i", 0, 0, 0.2202]], "relaxed_in": "r²SCAN", "starting_structure": "a calculated one from the Alexandria database"}, "values": {"mean_charges_e": {"Ca": 1.37, "Rh": -0.66, "Sb": -0.37}, "charges_of_unlike_sites_e": {"Sb1": -0.76, "Sb2": 0.03}, "mean_basin_volumes_Å3": {"Ca": 13.3, "Rh": 21.1, "Sb": 26.7}}, "ground_state": {"method": "r²SCAN", "program": "our DFT code", "energy_above_hull_meV_per_atom": 65, "magnetic_order": "none"}, "run_times": {"this_property": ["Our DFT code, r²SCAN single point with Bader charges (11 atoms, 432 k-points): 14 s on 16 vCPUs (AMD EPYC)."]}}